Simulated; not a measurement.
{"formula": "C14H18Cl2N6O6", "space_group": "P-1", "property": "relaxed structure and formation energy", "method": {"name": "r²SCAN+rVV10", "program": "dft", "known_error": "On molecular and organic crystals with hydrogen in our tests, none with a Hubbard U, it put 14 formation energies 0.1 eV per atom below their measured enthalpies, and made volumes 5% too small, on average. Its competing phases and elements may have used any of our builds. Put on one zero, their energies agreed within 0.13 meV per atom in nine of ten, but about one magnetic run in fifty ended in another state."}, "notes": ["The hull is built from a list of measured and predicted phases of these elements, in the same method. Most of those were relaxed by a learned potential and then loosely by DFT, which in a few left the potential's cell as it was.", "The formation energy leaves out zero-point energy, which matters with so much hydrogen, and in our tests those of compounds rich in N–H bonds lay 0.06 to 0.19 eV per atom below their measured enthalpies.", "The cohesive energy is relative to free atoms, and not to free molecules.", "An organic compound can lie far above the hull and still keep, since its bonds change only over high barriers.", "The groups are judged by their atoms' distances, and leave out bonds to metals.", "A label such as C1 counts that element's sites, in the structure's order.", "The formation energy is relative to graphite, H₂ molecules, O₂ molecules, N₂ molecules and Cl₂ molecules.", "Our list of phases has no other structure of this formula, so none was compared.", "In a crystal of molecules, the gap in r²SCAN+rVV10 was typically 35 to 45% narrower than by G₀W₀ in our tests."], "structure": {"cell": {"a": 4.949, "b": 8.434, "c": 10.684, "alpha": 81.01, "beta": 88.53, "gamma": 87.71}, "sites": [["C", "2i", 0.0005, 0.3084, 0.1585], ["C", "2i", 0.0856, 0.0122, 0.5553], ["C", "2i", 0.1025, 0.4579, 0.3085], ["C", "2i", 0.2143, 0.5913, 0.8829], ["C", "2i", 0.2511, 0.4585, 0.8186], ["C", "2i", 0.2972, 0.8804, 0.5872], ["C", "2i", 0.4853, 0.2136, 0.7974], ["H", "2i", 0.0397, 0.9823, 0.3594], ["H", "2i", 0.185, 0.1273, 0.5378], ["H", "2i", 0.2145, 0.5751, 0.449], ["H", "2i", 0.3406, 0.6108, 0.9595], ["H", "2i", 0.31, 0.1396, 0.8198], ["H", "2i", 0.3336, 0.8484, 0.1618], ["H", "2i", 0.4072, 0.3978, 0.4332], ["H", "2i", 0.4035, 0.1881, 0.3], ["H", "2i", 0.4906, 0.7553, 0.3049], ["O", "2i", 0.3158, 0.7602, 0.5357], ["O", "2i", 0.4553, 0.3562, 0.8558], ["O", "2i", 0.4615, 0.9067, 0.6761], ["N", "2i", 0.0961, 0.4318, 0.726], ["N", "2i", 0.1607, 0.3261, 0.2528], ["N", "2i", 0.2535, 0.4781, 0.4058], ["Cl", "2i", 0.075, 0.1424, 0.0843]], "relaxed_in": "r²SCAN+rVV10", "before_relaxation": {"source": "a measured one from the Crystallography Open Database", "space_group": "P-1", "cell": {"a": 5.009, "b": 8.546, "c": 10.874, "alpha": 82.34, "beta": 88.95, "gamma": 86.9}, "sites": [["C", "2i", 0.0051, 0.306, 0.1583], ["C", "2i", 0.083, 0.0117, 0.5558], ["C", "2i", 0.104, 0.4565, 0.306], ["C", "2i", 0.2047, 0.5944, 0.8843], ["C", "2i", 0.2434, 0.4613, 0.8211], ["C", "2i", 0.293, 0.8799, 0.587], ["C", "2i", 0.4799, 0.2169, 0.8016], ["H", "2i", 0.037, 0.9821, 0.3715], ["H", "2i", 0.1713, 0.1133, 0.5381], ["H", "2i", 0.214, 0.561, 0.4373], ["H", "2i", 0.3146, 0.613, 0.9505], ["H", "2i", 0.3208, 0.155, 0.8175], ["H", "2i", 0.3628, 0.846, 0.1641], ["H", "2i", 0.377, 0.412, 0.4242], ["H", "2i", 0.441, 0.166, 0.304], ["H", "2i", 0.4954, 0.7549, 0.2881], ["O", "2i", 0.3146, 0.7619, 0.5354], ["O", "2i", 0.446, 0.3594, 0.8599], ["O", "2i", 0.4515, 0.9063, 0.6768], ["N", "2i", 0.0939, 0.4336, 0.7286], ["N", "2i", 0.1638, 0.3244, 0.2524], ["N", "2i", 0.2525, 0.4798, 0.4022], ["Cl", "2i", 0.0799, 0.138, 0.0876]]}}, "values": {"formation_energy_eV_per_atom": -0.387, "energy_above_hull_meV_per_atom": 219, "cohesive_energy_eV_per_atom": 4.7, "band_gap_eV": 3.56, "gap_is_direct": false, "least_direct_gap_eV": 3.59, "density_g_per_cm3": 1.65, "volume_Å3_per_atom": 9.57, "magnetic_order": "none", "covalent_groups_of_non_metals_per_formula_unit": {"C5H6ClN3O": 2, "C4H6O4": 1}, "dimensions_of_bonding": 0, "is_polar": false, "nearest_neighbours_Å": {"H–N": 1.01, "H–O": 1.03, "C–H": 1.08, "C–O": 1.23, "C–N": 1.32, "C–Cl": 1.74}, "neighbours": {"C1": "1 N at 1.33 Å, 1 C at 1.37 Å (N–C–C 125°) and 1 Cl at 1.74 Å", "C2": "2 H at 1.09 and 1.10 Å (105° apart) and 2 C at 1.50 and 1.52 Å (C–C–C 113°)", "C3": "3 N (1 at 1.33, 1 at 1.34 and 1 at 1.36 Å)", "C4": "1 H at 1.08 Å and 2 C at 1.37 and 1.41 Å (C–C–C 114°)", "C5": "1 N at 1.32 Å, 1 O at 1.33 Å and 1 C at 1.41 Å", "C6": "2 O at 1.23 and 1.32 Å (123° apart) and 1 C at 1.50 Å", "C7": "3 H at 1.09 Å and 1 O at 1.44 Å", "H1, H2, H4, H5, H6 and H9": "1 C at 1.08 to 1.10 Å", "H3": "1 N at 1.01 Å, facing 1 O at 2.02 Å (N–H···O 155°)", "H7": "1 N at 1.02 Å, facing 1 O at 1.87 Å (N–H···O 173°)", "H8": "1 O at 1.03 Å, facing 1 N at 1.67 Å (O–H···N 173°)", "O1": "1 C at 1.23 Å", "O2": "2 C at 1.33 and 1.44 Å (117° apart)", "O3": "1 H at 1.03 Å and 1 C at 1.32 Å", "N1 and N2": "2 C at 1.32 to 1.36 Å (115 to 116° apart)", "N3": "2 H at 1.01 and 1.02 Å (122° apart) and 1 C at 1.33 Å", "Cl": "1 C at 1.74 Å"}, "lowest_mixture_of_other_formulas": [{"formula": "NH4HCO3", "space_group": "Pccn", "share_of_atoms": 0.435, "formation_energy_eV_per_atom": -0.965, "structure_is_from": "the Materials Project"}, {"formula": "NH4Cl", "space_group": "P-43m", "share_of_atoms": 0.261, "formation_energy_eV_per_atom": -0.706, "structure_is_from": "the Materials Project"}, {"formula": "C", "share_of_atoms": 0.261}, {"formula": "N2", "space_group": "P4_2/mnm", "share_of_atoms": 0.043, "formation_energy_eV_per_atom": -0.047, "structure_is_from": "the Materials Project"}], "energy_above_that_mixture_meV_per_atom": 219}, "measured": ["Measured at 100 K: a = 5.009 Å, b = 8.546 Å, c = 10.874 Å, α = 82.34°, β = 88.95° and γ = 86.90° (Thanigaimani et al., Acta Crystallographica E, 2012; COD 2236929). The relaxed volume is 4.5% smaller. In the measured cell, the relaxed fractional coordinates put every atom but H within 0.08 Å of its measured place, and every H within 0.26 Å. A measured place of H is often rough, above all where it was found with X-rays, which hardly see H and put it too near the atom that it is bonded to.", "Measured: volume 10.01 Å³/atom (100 K, diffraction)."], "notes_on_the_results": {"notes": ["DFT reaches this structure both by itself and after a learned potential has taken the relaxation's first steps. No distortion of lower symmetry was looked for, except any that an order of spins or orbitals brings, so the crystal may be unstable against one.", "The strongest bonds, judged by their lengths, form separate C₅H₆ON₃Cl and C₄H₆O₄ groups, and the shortest contact between those is H–N at 1.67 Å. Between atoms other than H it is O–N at 2.69 Å.", "No moments survive from a start with parallel spins.", "The band gap is indirect, from the zone-boundary point k = (0.5, 0.5, 0) to a point near k = (0.5, 0.31, 0.38). At their nearest, the two edges' k-points lie 0.28 Å⁻¹ apart. The least direct gap lies at a point near k = (−0.49, 0.33, 0.04). Here k is in the reciprocal axes of the conventional cell."]}, "run_times": {"relaxation_and_ground_state": ["The learned potential PET-MAD, first guess at the structure, which DFT may not use (46 atoms): 31 s on 4 vCPUs (AMD EPYC).", "r²SCAN+rVV10 single point, 2 runs (46 atoms, spin-polarised): 11 s (24 k-points) and 12 s (20 k-points) on 16 vCPUs.", "r²SCAN+rVV10 relaxation, 5 runs (46 atoms): from 5 s (24 k-points, 2 steps) to 31 s (20 k-points, 15 steps) on 16 vCPUs (AMD EPYC), summing to 72 s.", "r²SCAN+rVV10 single point with band energies, 3 runs (46 atoms, 24 k-points): from 8 s (bands at 47 k-points) to 14 s (bands at 126 k-points) on 16 vCPUs (AMD EPYC), summing to 33 s.", "Together these used 36 vCPU-minutes."]}}